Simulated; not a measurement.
{"formula": "KH3Se2O6", "space_group": "Pbcn", "property": "the band gap as a Kohn–Sham gap plus an explicit derivative discontinuity", "method": {"name": "the GLLB-SC potential, starting from the crystal as relaxed in r²SCAN+rVV10", "program": "GPAW 26.7.0", "run_in": "GLLB-SC", "in_general": "Kuisma and colleagues' potential (2010) models exact exchange, and jumps when an electron is added. It runs self-consistently on the ground state's structure, in any antiferromagnetic order, without spin–orbit coupling. Against measured gaps (Tran and Blaha's list, 2017), at measured cells, ours err by 0.35 eV without bias for 29 common s–p semiconductors. They average 0.8 eV too high for 19 wide-gap insulators, and 0.9 too low for four copper(I) compounds. GPAW gives the levels and the discontinuity, and our own scripts find the band edges. Any check in JDFTx uses pseudopotentials from an atomic solver of our own, since it can't read GPAW's files.", "caveats": ["In the real crystal, the H of each of the shortest hydrogen bonds lies in one of two places at random. Here it lies midway between them."]}, "values": {"band_gap_in_GLLB-SC_in_eV": 7.21, "excess_of_the_least_direct_gap_over_the_band_gap_in_GLLB-SC_in_eV": 0}, "structure": {"cell": {"a": 15.927, "b": 6.075, "c": 6.246}, "sites": [["K", "4c", 0, 0.1815, 0.25], ["H", "4c", 0, 0.62, 0.25], ["H", "8d", 0.1751, 0.0649, 0.5356], ["Se", "8d", 0.1505, 0.3208, 0.7971], ["O", "8d", 0.0638, 0.3894, 0.6443], ["O", "8d", 0.1124, 0.1091, 0.9359], ["O", "8d", 0.2103, 0.1889, 0.5973]], "relaxed_in": "r²SCAN+rVV10", "starting_structure": "a calculated one from the Materials Project"}, "notes_on_the_results": {"notes": ["Band gap in GLLB-SC, by GPAW, on the structure that r²SCAN+rVV10 gave: 7.21 eV, direct, at Γ.", "The Kohn–Sham levels lie 5.28 eV apart, and the derivative discontinuity raises the empty ones by 1.93 eV.", "Band gap in r²SCAN+rVV10 itself, by our DFT code in the ground state: 5.02 eV, direct, at Γ."]}, "run_times": {"this_calculation": ["GPAW, GLLB-SC ground state and band-edge search (48 atoms, 18 k-points): 54 min on 16 vCPUs (AMD EPYC)."]}}